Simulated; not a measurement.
{"material": "amorphous In₈Se₈₀S₁₂", "family": "infrared chalcogenide glasses", "design": {"base": "Se", "second": "In", "second_percent": 8, "third": "S", "third_percent": 12, "fourth": null, "fourth_percent": 0}, "nominal_atomic_percent": {"In": 8.0, "S": 12.0, "Se": 80.0}, "method": "One cell of this glass, which learned potentials quenched from the melt and DFT then relaxed. One cell's values scatter about the glass's. The melts were cooled under a load, which was chosen to bring six trial glasses near their measured densities. So fast a quench leaves more disorder than a real glass has, and the composition may really crystallise or unmix. VASP then calculated the cells in r²SCAN+rVV10 at one k-point, without spin. A cell counts as relaxed if no force is over 0.15 eV/Å. A learned potential proposes how the ions follow a strain or a field, and directions in which it slides are pinned. That can leave one cell's modulus a fifth too high. The moduli are Voigt's averages, an upper bound. Neighbours are counted within 0.4 Å of the sum of their covalent radii but not across four-membered rings, and their means are over the atoms. The mean bond length averages each kind of bond's median. The formation energy is from the elements' crystals and molecules, whose runs had their own cutoff and k-meshes, with no correction. The electrons' responses are plain r²SCAN's. The spectrum is of independent electrons on a finer mesh, with the empty bands raised by HSE06's shift. Tauc's line is fitted where α is 100,000 to 400,000 per cm. The index is at 1550 nm, from that spectrum alone. The index leaves out the defects' absorption, below the Tauc gap or under 0.25 eV in r²SCAN. A nearly gapless cell's index can be a fifth from the others'.", "check_against_measurements": {"summary": "Against measurements on chalcogenide films and glasses, this method's mean error, and its root-mean-square error in a change, were: density 3% low and 4% (32 cases, and 1 with no value); Young's modulus 14% low and 20% (32 cases); index 7% high and 11% (18 cases); dielectric constant κ 4% high and 24% (8 cases, and 2 with no value); Tauc gap 22% low and 29% (27 cases). Over amorphous materials of all sorts, they were 1% high and 2% for 50 bond lengths, and 1% high and 13% for 53 coordination numbers. Between like materials the Tauc gap did no better than predicting no change. There were too few cases to judge dielectric constant κ. No formation energy or thermal conductivity was compared.", "properties": {"density": {"bar": "met", "least_change_taken_as_resolved": "10%"}, "Young's modulus": {"bar": "missed, with an error in a change of 20%, against a bar of 13% and 44% for predicting no change", "least_change_taken_as_resolved": "22%"}, "refractive index": {"bar": "missed, with an error in a change of 11%, against a bar of 3.5% and 22% for predicting no change", "least_change_taken_as_resolved": "13%"}, "mean bond length": {"bar": "missed, with an error in a change of 2.7% among films, against a bar of 2% and 22% for predicting no change", "least_change_taken_as_resolved": "4%"}, "mean coordination number": {"bar": "missed, with an error in a change of 13% (15% among films), against a bar of 10% and 69% for predicting no change", "least_change_taken_as_resolved": "17%"}}, "failed": {"Tauc gap, between like materials": "an error in a change of 29%, against a bar of 9% and 24% for predicting no change"}}, "atoms_in_the_cell": {"In": 8, "S": 12, "Se": 80}, "density_g_per_cm3": 4.21, "youngs_modulus_gpa": 13.797, "mean_coordination": 2.3, "mean_bond_length_angstrom": 2.413, "formation_energy_ev_per_atom": -0.032, "bulk_modulus_gpa": 11.489, "shear_modulus_gpa": 5.307, "failures": [], "structure_from_the_learned_potential": {"cubic_cell_side_angstrom": 14.343, "positions_angstrom": {"In": [[5.732, 11.103, 14.15], [3.013, 2.796, 13.974], [4.018, 10.907, 3.427], [7.137, 12.354, 2.85], [6.267, 0.939, 0.245], [3.181, 13.965, 1.538], [0.513, 12.131, 3.261], [0.168, 1.642, 1.691]], "S": [[11.568, 3.91, 1.951], [8.238, 2.97, 2.526], [6.48, 1.703, 5.741], [14.282, 4.393, 5.54], [4.108, 9.595, 13.09], [1.54, 0.737, 14.13], [0.957, 3.91, 2.18], [2.51, 0.209, 6.996], [9.546, 9.876, 3.977], [2.055, 12.235, 11.27], [4.781, 13.402, 13.904], [12.985, 7.628, 7.746]], "Se": [[2.294, 3.075, 10.505], [13.569, 1.76, 10.715], [5.37, 4.999, 3.842], [12.161, 0.633, 1.363], [4.609, 6.368, 2.158], [7.199, 9.482, 8.828], [12.838, 12.757, 1.179], [12.053, 4.683, 5.565], [5.747, 5.45, 0.253], [4.913, 13.394, 3.622], [9.297, 12.043, 4.268], [11.572, 0.902, 9.822], [8.936, 0.984, 3.097], [4.512, 10.245, 11.053], [0.424, 0.644, 7.712], [13.705, 7.647, 11.696], [12.029, 1.42, 5.131], [6.563, 10.899, 5.902], [9.625, 3.568, 0.902], [10.127, 8.747, 13.773], [13.196, 10.227, 3.898], [1.745, 11.715, 9.087], [13.573, 9.509, 8.681], [0.221, 7.924, 1.115], [2.863, 14.295, 11.141], [8.539, 5.539, 9.891], [11.492, 6.617, 4.448], [8.069, 11.742, 13.193], [1.36, 4.701, 0.137], [7.338, 6.107, 4.624], [12.811, 10.964, 12.278], [10.875, 2.739, 8.455], [6.251, 10.027, 2.097], [9.574, 11.574, 10.325], [1.58, 9.418, 9.385], [2.286, 11.316, 1.486], [11.006, 10.413, 7.099], [12.378, 13.474, 5.163], [3.071, 1.873, 5.672], [9.992, 7.302, 9.49], [4.297, 2.896, 11.727], [6.156, 8.537, 10.617], [1.716, 9.092, 5.334], [12.73, 9.347, 1.811], [9.856, 12.204, 8.064], [1.373, 0.234, 3.541], [12.81, 2.568, 12.785], [12.24, 6.433, 13.115], [9.082, 7.066, 0.636], [11.997, 6.044, 2.156], [2.046, 11.402, 5.524], [3.789, 6.13, 8.548], [7.02, 7.123, 13.694], [8.405, 13.981, 1.144], [11.499, 4.433, 12.175], [4.614, 14.065, 9.609], [13.537, 13.096, 7.244], [7.112, 14.307, 6.956], [8.169, 4.482, 7.844], [5.407, 12.69, 6.967], [3.899, 8.54, 4.673], [3.339, 6.55, 10.85], [4.903, 2.807, 6.84], [11.227, 12.651, 11.561], [6.655, 13.413, 10.597], [7.995, 0.943, 10.016], [5.494, 9.161, 7.003], [12.161, 6.257, 9.283], [14.01, 12.576, 13.411], [0.607, 4.435, 7.621], [1.726, 6.551, 7.616], [8.989, 1.593, 12.016], [7.264, 2.79, 13.076], [10.142, 1.677, 6.517], [9.417, 9.047, 6.026], [9.577, 10.815, 0.385], [6.992, 6.362, 6.875], [4.494, 2.153, 1.69], [0.862, 8.659, 13.393], [1.456, 5.203, 11.141]]}}, "structure_relaxed_by_dft": {"cubic_cell_side_angstrom": 14.432, "positions_angstrom": {"In": [[5.703, 11.168, 14.247], [3.086, 2.839, 14.18], [3.946, 10.992, 3.481], [7.108, 12.399, 2.87], [6.312, 0.966, 0.338], [3.205, 14.07, 1.595], [0.369, 12.318, 3.187], [0.195, 1.662, 1.733]], "S": [[11.588, 3.951, 2.114], [8.317, 2.745, 2.827], [6.552, 1.45, 5.834], [0.114, 4.341, 5.715], [4.148, 9.727, 12.946], [1.579, 0.764, 14.269], [0.852, 3.989, 2.223], [2.517, 0.288, 7.067], [9.631, 10.023, 4.051], [2.189, 12.313, 11.316], [4.799, 13.516, 14.045], [13.101, 7.685, 7.803]], "Se": [[2.337, 3.103, 10.755], [13.73, 1.674, 10.862], [5.993, 5.018, 3.164], [12.237, 0.639, 1.404], [4.464, 6.359, 2.03], [7.159, 9.387, 8.544], [12.8, 12.832, 1.215], [12.324, 4.629, 5.685], [5.219, 6.025, 14.237], [4.912, 13.488, 3.709], [9.217, 12.161, 4.379], [11.729, 0.85, 9.951], [9.082, 0.729, 3.186], [4.691, 10.5, 10.977], [0.417, 0.724, 7.733], [13.731, 7.723, 11.867], [12.109, 1.366, 5.091], [5.922, 10.868, 5.693], [9.594, 3.548, 1.201], [10.11, 8.683, 13.958], [13.506, 10.148, 3.991], [1.685, 11.825, 9.174], [13.724, 9.592, 8.68], [0.193, 7.914, 1.125], [2.917, 14.387, 11.19], [8.57, 5.506, 9.407], [11.638, 6.589, 4.684], [8.089, 11.711, 13.312], [1.379, 4.742, 0.196], [7.663, 6.465, 4.049], [12.934, 10.979, 12.465], [11.121, 2.679, 8.546], [6.138, 10.062, 2.151], [9.664, 11.55, 10.416], [1.678, 9.493, 9.352], [2.227, 11.448, 1.512], [11.199, 10.551, 7.141], [12.472, 13.497, 5.171], [3.138, 1.968, 5.745], [9.988, 7.366, 9.507], [4.382, 2.892, 11.922], [6.324, 8.737, 10.57], [1.665, 9.355, 5.695], [12.788, 9.276, 1.966], [10.028, 12.271, 8.202], [1.372, 0.251, 3.624], [12.917, 2.518, 12.915], [12.338, 6.409, 13.236], [8.835, 6.992, 0.512], [11.881, 6.097, 2.323], [2.061, 11.619, 5.618], [3.96, 6.193, 8.495], [6.812, 7.627, 13.754], [8.44, 13.962, 1.153], [11.635, 4.382, 12.292], [4.747, 14.328, 9.73], [13.604, 13.278, 7.292], [7.079, 14.158, 7.129], [8.534, 4.689, 7.236], [5.304, 12.639, 7.233], [3.288, 8.444, 4.348], [3.676, 6.527, 10.864], [5.061, 2.723, 6.846], [11.259, 12.594, 11.75], [6.732, 13.5, 10.731], [8.076, 0.952, 10.231], [5.306, 9.051, 7.026], [12.18, 6.426, 9.372], [14.067, 12.652, 13.562], [0.711, 4.549, 7.803], [1.793, 6.672, 7.813], [9.035, 1.646, 12.245], [7.305, 2.862, 13.299], [10.33, 1.639, 6.615], [9.572, 9.188, 6.105], [9.504, 10.733, 0.489], [7.182, 6.478, 6.309], [4.531, 2.148, 1.845], [0.886, 8.684, 13.528], [1.717, 5.355, 11.249]]}}, "run_times": ["melt and quench on a learned NEP in LAMMPS, and an anneal on PET-MAD-S 1.6, 6 runs (100 atoms): 1,183 to 1,254 s each on 4 vCPUs (AMD EPYC).", "r²SCAN+rVV10 relaxation in VASP, 6 runs (100 atoms): 1,102 to 4,316 s each on 16 vCPUs (AMD EPYC, Intel Xeon).", "r²SCAN response to a field in VASP, 2 runs (100 atoms): 3,513 to 4,754 s each on 16 vCPUs (AMD EPYC).", "r²SCAN+rVV10 force constants in VASP, 2 runs (100 atoms): 850 to 1,020 s each on 16 vCPUs (AMD EPYC).", "r²SCAN+rVV10 elastic constants in VASP, 6 runs (100 atoms): 1,152 to 2,282 s each on 16 vCPUs (AMD EPYC).", "HSE06 levels in VASP, 4 runs (100 atoms): 217 to 314 s each on 16 vCPUs (AMD EPYC).", "r²SCAN optical spectrum in VASP, 4 runs (100 atoms): 554 to 1,780 s each on 16 vCPUs (AMD EPYC).", "r²SCAN response to a field in VASP, with no result, 2 runs: 91 to 106 s each on 16 vCPUs (AMD EPYC, Intel Xeon)."]}